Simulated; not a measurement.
{"formula": "K3Ta3O6(BO3)2", "space_group": "P-62m", "property": "band gap under pressure", "method": {"name": "r²SCAN, from cells of slightly less and more volume with the shape and atoms relaxed, at 0 K", "program": "dft", "known_error": "In our tests of r²SCAN on nine mostly stiff crystals without moments, the gap's dE/d ln V was on average 1.0 eV from the measured one and its dE/dP 7 meV per GPa, though a soft crystal's error per GPa can be many times that."}, "notes": ["The slopes leave out spin–orbit coupling, which can change them.", "The remaining notes are on the crystal's structure and ground state.", "In a wide-gap oxide of Ti, V, Nb, Ta, Mo or W, the gap in r²SCAN is typically 0 to 15% below the measured edge of absorption, by our tests."], "caution": "Some of these results are doubtful; see the notes after them.", "structure": {"cell": {"a": 8.804, "c": 3.904}, "sites": [["K", "3f", 0.4045, 0, 0], ["Ta", "3g", 0.7537, 0, 0.5], ["B", "2d", "1/3", "2/3", 0.5], ["O", "3f", 0.7367, 0, 0], ["O", "3g", 0.1802, 0, 0.5], ["O", "6k", 0.1879, 0.6846, 0.5]], "relaxed_in": "r²SCAN", "starting_structure": "a measured one from the Crystallography Open Database"}, "values": {"gap_slope_with_pressure_meV_per_GPa": 20.5, "gap_slope_with_log_volume_eV": -3.39, "least_direct_gap_slope_with_log_volume_eV": null, "hydrostatic_bulk_modulus_GPa": 166}, "ground_state": {"method": "r²SCAN", "program": "dft", "energy_above_hull_meV_per_atom": 0, "band_gap_eV": 3.25, "band_gap_with_spin_orbit_eV": 3.22, "magnetic_order": "none"}, "notes_on_the_results": {"notes": ["With 2% less and more volume (steps of 0.02 in ln V), and the shape and atoms relaxed, the pressure changes by +3.43 and −3.20 GPa, which is a bulk modulus of 166 GPa. Each 1% of volume changes a by 0.32% and c by 0.37%.", "The r²SCAN gap changes by +67 meV when squeezed and by −68 meV when stretched, so dE/d ln V is −3.39 eV and dE/dP is 20.5 meV per GPa.", "The least direct gap changes by +54 meV when squeezed and by −64 meV when stretched. Those make no single slope. The squeezed side alone gives a dE/d ln V of −2.71 eV and the stretched side −3.20, and neither counts as a result."]}, "run_times": {"this_property": ["r²SCAN relaxation in a fixed cell, 5 runs (20 atoms, 250 k-points): from 14 s (2 steps) to 32 s (6 steps) on 16 vCPUs (AMD EPYC), summing to 1.8 min.", "r²SCAN single point with band energies, 3 runs (20 atoms, 54 k-points, bands at 28 k-points): 20 to 23 s each on 4 vCPUs (AMD EPYC), summing to 65 s.", "Together these used 33 vCPU-minutes."]}}